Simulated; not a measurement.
{"formula": "Ca2MgAl", "space_group": "Fm-3m", "property": "optical response and colour of a metal", "method": {"name": "r²SCAN", "program": "dft", "known_error": "In our tests on 21 metals, its reflectance near 633 nm missed the measured one by 4 percentage points in the median, but by 19 to 28 in copper, TiN and AuAl₂, and in an earlier test by 38 in VN."}, "notes": ["The spectrum is that of independent particles, without local fields or spin–orbit coupling. The free electrons' damping isn't calculated, but taken as 0.1 eV. The transitions between bands are smeared by 0.1 eV, and their lifetimes, which would smooth peaks and dips, are left out.", "A reflectance is a flat surface's at normal incidence, and the colour is that of its mirror reflection in daylight. They and ε are means over polarisations. The film is free-standing and has that mean ε, and the sunlight is AM1.5G. The sphere is far smaller than the wavelength, and a value for a range is a mean over photon energy.", "The lowest plasmon is taken as the first energy at which ε₁ rises through zero with an ε₂ under 2, or under 5 if that zero is sharp. The strongest peak of energy loss can lie far higher. Over 8 eV ε₁ often grazes zero, so the plasmon can be many eV wide, and another zero could have counted. Its energy hasn't been tested against measurement."], "structure": {"cell": {"a": 7.632}, "sites": [["Ca", "8c", 0.25, 0.25, 0.25], ["Mg", "4a", 0, 0, 0], ["Al", "4b", 0.5, 0.5, 0.5]], "relaxed_in": "r²SCAN", "starting_structure": "a calculated one from the Alexandria database"}, "values": {"unscreened_plasma_energy_of_free_electrons_eV": 4.61, "lowest_plasmon_eV": 10.94, "interband_onset_eV": null, "reflectance_percent": {"450 nm": 66, "550 nm": 63, "633 nm": 55, "650 nm": 55}, "permittivity_at_633_nm": {"ε1": -1.7, "ε2": 20}, "interband_ε2": {"0.5 eV": 70, "0.75 eV": 37, "1 eV": 15, "1.25 eV": 7.9, "1.5 eV": 10, "2 eV": 20, "3 eV": 6.9, "5 eV": 2.4}, "plasmonic_quality_−ε1/ε2_at_633_nm": 0.09, "colour_CIELAB": {"L*": 83, "a*": -2, "b*": -3, "C*": 4}, "sunlight_absorbed_by_an_opaque_piece_percent": 38, "daylight_through_a_10_nm_film_percent": 24, "absorption_of_a_small_sphere_in_water_um2_per_um3": {"400 to 700 nm": 21, "700 to 1350 nm": 8.6}, "mean_interband_ε2_from_800_to_2500_nm": 26}, "ground_state": {"method": "r²SCAN", "program": "dft", "energy_above_hull_meV_per_atom": 35, "magnetic_order": "none"}, "notes_on_the_results": {"notes": ["The mean ε₁ first rises through zero at 1.44 eV, but with an ε₂ of 9.2 that is too damped to count as a plasmon. The lowest zero that is sharp, or has little loss, is the plasmon at 10.94 eV.", "Up to 8 eV, the mean ε₂ of the transitions between bands has local peaks of 79 at 0.6 eV, 20 at 2.0 eV and 5.7 at 4.1 eV. It is already over 1 at 0.3 eV, the lowest energy that is looked at, so no onset is given. A clear window, in which it stays under 1 just above the plasmon, is looked for only where the plasmon lies under 5 eV.", "Between 0.5 and 5 eV, a small sphere of it in water absorbs with its most prominent peak at 4.68 eV, where its cross-section for each volume is 194 μm² per μm³ and ε is −3.0 + 2.5i. The sphere's plasmon needs ε₁ near −3.5 and a small ε₂."]}, "run_times": {"this_property": ["r²SCAN single point with independent-particle optics (4 atoms, 8×8×8 k-mesh, 58 bands, k·p interpolation between the k-points): 25 s on 4 vCPUs (AMD EPYC)."]}}